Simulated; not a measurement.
{"property": "core-level binding energies and their shifts (XPS)", "surface": "Ir(111), with a quarter layer of O in fcc hollows (2×2)", "species": "NF3 (nitrogen trifluoride), adsorbed whole. Its N is bonded to 1 Ir of the surface.", "structure_from": "r²SCAN+rVV10 in our DFT code relaxed it, after a search with a learned potential. It's the lowest structure found in which the adsorbate stays whole, but the search also met a lower product of a reaction. In that functional it lies at -0.65 eV from the clean slab and the free adsorbate.", "series": ["Core levels after adsorption of fluorinating gases on Ir(111), with a quarter layer of O in fcc hollows (2×2), changing the gas", "Core levels after adsorption of the compounds MF3 on Ir(111), with a quarter layer of O in fcc hollows (2×2), changing the central atom M", "Core levels after adsorption of NF3 on metals with adsorbed O, changing the metal, with its usual cover of O"], "slab": "The slab was cut from the bulk crystal, with 4 atomic layers. The lowest 2 are held at the bulk's places. Here its cell has 64 Ir, 4 O, N and 3 F in all, on 1.02 nm², which makes 0.98 of the added species per nm².", "definition": "A binding energy is the energy that takes one electron out of that atom's core shell, with the other electrons relaxed and the nuclei held, as in the main line of an X-ray photoelectron spectrum (XPS). It counts from the Fermi level. For a shift from a gas, the clean face's work function is added. A shift is this line less the other, so that a positive one is a higher binding energy. Its initial-state part is the change in the depth of the shell's Kohn–Sham level without a hole, and its final-state part is the rest, which is negative where the hole is better screened. Satellites, multiplets and vibrations are left out.", "method": "Plane-wave PAW DFT in VASP 6.6.1, in r²SCAN, RPBE and PBEsol, all on that one structure, with a cutoff of 450 eV, real-space projectors, Gaussian smearing of 0.15 eV, a shifted 3×3 mesh, and the Coulomb kernel cut off across the vacuum. The PAW files are Ir, O, N_GW and F. Each energy is the difference of two self-consistent total energies, with and without the hole (ΔSCF). The hole is spherical and has no spin, and the rest of the core is frozen. The runs have no spin. The electron goes to the Fermi level. Our own classical correction, for a charge and its mirror image with the calculated dipole, takes out the repulsion of the hole's periodic images. Charges are Bader's, from critic2, and count the hole's own. They're only a rough guide to a shift, since a hole makes its atom's basin swell, and the border between two atoms of one element moves easily. So a species' gain of Bader electrons overstates what the hole draws from the slab, most of all where its atom is bonded to the surface. A bond here is a distance within about 0.4 Å of the sum of two covalent radii.", "scale": "The calculation gives only differences, so each functional is made to match one measured line of each element, which no shift depends on: N 1s at 405.52 eV in NH3 gas (as given by Jana and Herbert, 2023); F 1s at 694.31 eV in HF gas (as given by Beach, 1985); Ir 4f7/2 at 60.8 eV from the Fermi level in iridium (as given by the X-Ray Data Booklet).", "known_errors": "Our lab check was on faces of metals, clean and with atoms or small molecules. r²SCAN missed 19 measured shifts of the substrate's own top atoms by 0.07 eV on average, or 20% of their mean size (RPBE by 0.06 eV and PBEsol by 0.06 eV), and by 0.1 at most, and had the right sign in 15 of the 15 of 0.2 eV or more. It missed 34 binding energies by 0.20 eV on average, or 0.05% (RPBE by 0.26 eV and PBEsol by 0.27 eV), and by 0.7 at most. In a change of those from one species or surface to another it missed by 0.29 eV, or 23% of the changes' mean size. That met our own marks. It had no case like this one, with such a species on this sort of substrate, so these values' errors may be larger. On the molecules by which we chose the PAW files, r²SCAN's shifts differed on average from those of all-electron PySCF, whose whole core relaxes, by 0.04 eV for N (1%; 8 molecules; 0.02 eV in the final-state part alone) and 0.03 eV for F (3%; 8 molecules; 0.01 eV in the final-state part alone). No all-electron calculation has tested the frozen core of Ir. In tests on Al, Cu or Ru, a line moved by 0.02 eV on average and 0.07 at most with the holes twice as far apart, at the same coverage (6 holes, in PBEsol); by 0.01 eV on average and 0.02 at most with a finer k-mesh (6 holes, in PBEsol); by 0.04 eV on average and 0.14 at most with a cutoff of 600 eV and exact projectors (6 holes, in r²SCAN). At the top of a tall species the holes' distance moved one by 0.11 eV. No thicker slab of a metal was tested. No shift of a surface species from a free molecule was checked against measurements, and such a one also has the error of the face's vacuum level. The lines are for this coverage, and include the field of the species in the other cells. In three PBEsol tests outside metals, a quarter of the coverage moved a line by 0.14 to 0.37 eV, or 14 to 27% of the species' change to the vacuum level. A line also depends on its structure: bonds 0.02 Å shorter moved one molecule's Hf 4f by 0.22 eV.", "substrate": {"about": "Its own lines are of a hole in a supercell of 64 atoms of the bulk crystal, at the slab's calculated lattice. The scales' crystals have lattices of their own, so even a pure metal's line can differ a little from the one that sets its scale.", "binding_energy_eV": {"Ir 4f7/2": {"r²SCAN": 60.81, "RPBE": 60.81, "PBEsol": 60.81}}, "clean_face's_work_function_eV": {"r²SCAN": 5.71, "RPBE": 5.47, "PBEsol": 5.73}, "work_function_with_the_species_in_r²SCAN_eV": 5.48}, "lines": [{"line": "N 1s", "atom": "N1", "which_is": "N in NF3, bonded to 3 F, and to Ir of the surface", "atoms_like_it_with_itself": 1, "bond_lengths_ang": {"F": [1.39, 1.39, 1.39], "surface Ir": [2.07]}, "height_over_the_clean_face's_outermost_heavy_atom_ang": 1.0, "binding_energy_eV": {"r²SCAN": 405.25, "RPBE": 404.93, "PBEsol": 405.09}, "shifts": [{"from": "free NF3's N bonded to 3 F", "eV": {"r²SCAN": -3.24, "RPBE": -3.48, "PBEsol": -3.3}, "initial-state_part_in_r²SCAN_eV": 2.02, "final-state_part_in_r²SCAN_eV": -5.26}], "in_r²SCAN": {"bader_charge_without_and_with_the_hole_e": [0.76, 0.34], "species'_gain_of_bader_electrons_with_the_hole": 0.99, "correction_for_the_hole's_images_already_included_eV": 0.0}}, {"line": "F 1s", "atom": "F2", "which_is": "F in NF3, bonded to N", "atoms_like_it_with_itself": 3, "bond_lengths_ang": {"N": [1.39]}, "height_over_the_clean_face's_outermost_heavy_atom_ang": 1.6, "binding_energy_eV": {"r²SCAN": 685.88, "RPBE": 685.77, "PBEsol": 685.84}, "shifts": [{"from": "free NF3's F bonded to N", "eV": {"r²SCAN": -3.2, "RPBE": -3.36, "PBEsol": -3.2}, "initial-state_part_in_r²SCAN_eV": 0.94, "final-state_part_in_r²SCAN_eV": -4.14}], "in_r²SCAN": {"bader_charge_without_and_with_the_hole_e": [-0.27, 0.14], "species'_gain_of_bader_electrons_with_the_hole": 0.76, "correction_for_the_hole's_images_already_included_eV": -0.01}}, {"line": "Ir 4f7/2", "atom": "Ir3", "which_is": "surface Ir bonded to 9 Ir, and to N of the species", "atoms_like_it_with_itself": 1, "bond_lengths_ang": {"Ir": "2.73 to 2.80", "species N": [2.07]}, "height_over_the_clean_face's_outermost_heavy_atom_ang": -1.1, "binding_energy_eV": {"r²SCAN": 60.55, "RPBE": 60.55, "PBEsol": 60.57}, "shifts": [{"from": "the substrate's own line", "eV": {"r²SCAN": -0.26, "RPBE": -0.26, "PBEsol": -0.24}, "initial-state_part_in_r²SCAN_eV": -0.38, "final-state_part_in_r²SCAN_eV": 0.12}], "in_r²SCAN": {"bader_charge_without_and_with_the_hole_e": [0.09, -0.07], "correction_for_the_hole's_images_already_included_eV": 0.0}}], "agreement_of_the_functionals": {"shifts_whose_sign_they_agree_on": 3, "shifts_whose_sign_they_disagree_on": 0, "their_mean_span": "0.14 eV, or 6% of the shifts' mean size"}, "clean_face's_top_atoms'_binding_energies_in_r²SCAN_eV": ["Ir bonded to O and 9 Ir, 1.2 Å deep: 60.71", "Ir bonded to 9 Ir, 1.3 Å deep: 60.08", "Ir bonded to 12 Ir, 3.4 Å deep: 60.88"], "structure": {"about": "In Å, with z along the outward normal. The atoms with lines are numbered, and the rest of the species and the slab's nearest atoms follow.", "cell_ang": [[10.844, 0.0, 0.0], [-5.422, 9.391, 0.0], [0.0, 0.0, 20.0]], "atoms": ["N1 0.00 0.00 0.00", "F2 -0.01 1.24 0.63", "Ir3 0.00 0.00 -2.07", "F 1.08 -0.61 0.63", "F -1.06 -0.63 0.63", "Ir 2.72 -0.07 -2.17", "Ir 1.30 2.39 -2.17", "Ir -1.42 -2.33 -2.18", "Ir -2.73 -0.07 -2.17", "Ir 1.42 -2.33 -2.17", "Ir -1.31 2.40 -2.17", "Ir 1.35 0.77 -4.39", "Ir 0.00 -1.56 -4.39", "Ir -1.35 0.77 -4.40", "O 2.71 1.57 -0.96", "O -0.01 -3.13 -0.96", "O -2.71 1.56 -0.97"]}, "run_times": ["the ground state of a slab in VASP, in PBEsol and then RPBE and then r²SCAN (72 atoms): 1,676 s on 16 vCPUs (AMD EPYC).", "a core hole of a slab in VASP, in PBEsol and then RPBE and then r²SCAN, 3 runs (72 atoms): 2,169 to 2,328 s each on 16 vCPUs (Intel Xeon)."]}